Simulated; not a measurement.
{"formula": "Na2BaSi4", "space_group": "Ima2", "property": "band gap under pressure", "method": {"name": "r²SCAN, from cells of slightly less and more volume with the shape and atoms relaxed, at 0 K", "program": "dft", "known_error": "In our tests of r²SCAN on nine mostly stiff crystals without moments, the gap's dE/d ln V was on average 1.0 eV from the measured one and its dE/dP 7 meV per GPa, though a soft crystal's error per GPa can be many times that."}, "notes": ["The remaining notes are on the crystal's structure and ground state.", "The gap in r²SCAN is typically 20 to 30% too narrow, by our tests."], "structure": {"cell": {"a": 9.521, "b": 18.062, "c": 8.566}, "sites": [["Na", "4a", 0, 0, 0], ["Na", "4b", 0.25, 0.1243, 0.1659], ["Na", "8c", 0.0331, 0.226, 0.5021], ["Ba", "4a", 0, 0, 0.4995], ["Ba", "4b", 0.25, 0.6669, 0.3312], ["Si", "4b", 0.25, 0.0273, 0.7777], ["Si", "4b", 0.25, 0.1187, 0.5752], ["Si", "4b", 0.25, 0.5468, 0.7246], ["Si", "4b", 0.25, 0.635, 0.9376], ["Si", "8c", 0.1214, 0.6596, 0.7043], ["Si", "8c", 0.1222, 0.1405, 0.8106]], "relaxed_in": "r²SCAN", "starting_structure": "a measured one from the Crystallography Open Database"}, "values": {"gap_slope_with_pressure_meV_per_GPa": -68.5, "gap_slope_with_log_volume_eV": 1.96, "least_direct_gap_slope_with_log_volume_eV": 1.66, "hydrostatic_bulk_modulus_GPa": 28.6}, "ground_state": {"method": "r²SCAN", "program": "dft", "energy_above_hull_meV_per_atom": 0, "band_gap_eV": 1.3, "magnetic_order": "none"}, "notes_on_the_results": {"notes": ["With 2% less and more volume (steps of 0.02 in ln V), and the shape and atoms relaxed, the pressure changes by +0.60 and −0.55 GPa, which is a bulk modulus of 28.6 GPa. Each 1% of volume changes a by 0.29%, b by 0.39% and c by 0.32%.", "The r²SCAN gap changes by −40 meV when squeezed and by +39 meV when stretched, so dE/d ln V is 1.96 eV and dE/dP is −68.5 meV per GPa.", "The least direct gap changes by −34 meV when squeezed and by +33 meV when stretched, so its dE/d ln V is 1.66 eV and its dE/dP is −57.8 meV per GPa."]}, "run_times": {"this_property": ["r²SCAN relaxation in a fixed cell, 6 runs (28 atoms, 48 k-points): from 19 s (1 step) to 47 s (5 steps) on 16 vCPUs, summing to 3.7 min.", "r²SCAN single point with band energies, 3 runs (28 atoms, 16 k-points, bands at 22 k-points): 15 to 17 s each on 16 vCPUs (AMD EPYC), summing to 49 s.", "Together these used 73 vCPU-minutes."]}}